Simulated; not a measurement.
{"formula": "La2Pd2Pb", "space_group": "P4/mbm", "property": "Bader charges", "method": {"name": "r²SCAN, with Bader's analysis of the density", "program": "our DFT code", "known_error": "In our tests on over 100 crystals, our DFT code's and VASP's mean charges of an element differed by 0.01 e in the median, and by about 0.3 e at most, in perchlorates, where our DFT code's match a calculation with all the electrons."}, "notes": ["A Bader charge is not an oxidation state: in a salt it's usually smaller, and in an alloy it also counts how the atoms share the space.", "Our own script averages the atoms' charges, and gives any maximum of the density on a bond between two like atoms of a non-metal or metalloid to those atoms.", "Electrons between the atoms, as in an electride, count as an atom's unless the density has a maximum there.", "The values leave out spin–orbit coupling."], "values": {"mean_charges_e": {"La": 1.46, "Pd": -1.11, "Pb": -0.71}, "mean_basin_volumes_Å3": {"La": 22.3, "Pd": 24.7, "Pb": 32.5}}, "structure": {"cell": {"a": 8.036, "c": 3.918}, "sites": [["La", "4g", 0.1793, 0.6793, 0], ["Pd", "4h", 0.3767, 0.8767, 0.5], ["Pb", "2b", 0, 0, 0.5]], "relaxed_in": "r²SCAN", "starting_structure": "a measured one from the Crystallography Open Database"}, "ground_state": {"method": "r²SCAN", "program": "our DFT code", "energy_above_hull_meV_per_atom": 0, "magnetic_order": "none"}, "run_times": {"this_property": ["Our DFT code, r²SCAN single point with Bader charges (10 atoms, 350 k-points): 30 s on 4 vCPUs (AMD EPYC)."]}}